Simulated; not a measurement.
{"formula": "La4Ni3FeO12", "space_group": "P-1", "property": "orbital make-up of the electronic states", "method": {"name": "r²SCAN+U (U = 2.4 eV on Ni and 2.5 eV on Fe), with Löwdin's projections of the states", "program": "our DFT code", "known_error": "In our tests on eleven compounds of Cr to Ni, VASP's U, which acts on other orbitals than our DFT code's, gave the d states 1 to 9 points more of the valence edge, in one made the lowest empty state another band's, and moved the d states' centre up by up to 0.4 eV and the anion's p down by up to 0.6 in the five where those were compared, while another choice of orbitals often changes a share by 10 to 60% of itself."}, "notes": ["Our DFT code projects the states on free atoms' orbitals, made orthogonal by Löwdin's method, and our own script averages over energy, so counts and shares are approximate.", "A shell's centre is the mean energy of the middle 80% of its filled states, over all its element's atoms, and its marks are the means around their 10% and 90% points. Its count includes its share of the bonds, so a formally empty shell has one too.", "What a shell has below the lowest energy that is counted, as in the 2s bands of N, O and F, is left out, so its count can be short.", "Energies are from the Fermi level, and states are counted down to −12 eV. A shell may have gaps between its marks, so its centre is a mean and needn't be a level. Weight in a distant band can pull a mark far out, and the centre too.", "The U lowers the filled states of the shell that it acts on and raises the empty ones, so these figures depend on its size.", "Densities of states are of both spins, and are converged to about 5%, except beside narrow peaks and in dips. Those at the Fermi level are averaged over about 0.1 eV, so beside a steep edge they take in its tail.", "The rest of the states lies in shells that aren't named, such as most elements' outer s, or in no orbital, as between the atoms. Most metals' empty p shells aren't projected on, so their neighbours' counts and shares take in part of that weight.", "The d shell of La is wide enough to take in part of the neighbours' states, so its weight in the filled states and at the Fermi level can be too high.", "The f shell of La is empty in the free atom, so its count is mixed in from other states, and its weight in the filled states and at the Fermi level depends much on the projection.", "The remaining notes are on the crystal's structure and ground state.", "r²SCAN+U can choose the wrong magnetic order, or give one to a crystal that really has none."], "caution": "The crystal's structure or ground state is in some doubt; see the notes after the results.", "structure": {"cell": {"a": 5.432, "b": 5.429, "c": 9.495, "alpha": 90.89, "beta": 106.21, "gamma": 118.99}, "sites": [["La", "2i", 0.245, 0.1208, 0.3689], ["La", "2i", 0.2538, 0.6271, 0.8807], ["Ni", "1a", 0, 0, 0], ["Ni", "2i", 0.4982, 0.748, 0.2506], ["Fe", "1g", 0, 0.5, 0.5], ["O", "2i", 0.1888, 0.5967, 0.3473], ["O", "2i", 0.1983, 0.1059, 0.8488], ["O", "2i", 0.2423, 0.3991, 0.0988], ["O", "2i", 0.245, 0.9016, 0.5953], ["O", "2i", 0.3081, 0.934, 0.1251], ["O", "2i", 0.3066, 0.4337, 0.6223]], "relaxed_in": "r²SCAN+U (U = 2.4 eV on Ni and 2.5 eV on Fe)", "starting_structure": "a calculated one from the Materials Project"}, "values": {"filled_shells": {"La 5d": {"electrons_per_atom": 1.1, "centre_eV": -3.44, "lower_mark_eV": -5.6, "upper_mark_eV": -1.6}, "La 4f": {"electrons_per_atom": 0.2, "centre_eV": -2.56, "lower_mark_eV": -5.0, "upper_mark_eV": -1.4}, "Ni 3d": {"electrons_per_atom": 8.1, "centre_eV": -3.8, "lower_mark_eV": -5.9, "upper_mark_eV": -1.5}, "Fe 3d": {"electrons_per_atom": 5.6, "centre_eV": -6.41, "lower_mark_eV": -7.6, "upper_mark_eV": -2.7}, "O 2p": {"electrons_per_atom": 4.9, "centre_eV": -3.08, "lower_mark_eV": -5.7, "upper_mark_eV": -1.3}}, "states_at_the_fermi_level_per_eV_per_atom": 0.13, "mean_states_per_eV_per_atom_in_ranges_from_the_fermi_level": {"−1.5 to 0 eV": 0.42, "−0.3 to 0 eV": 0.13, "0 to 0.3 eV": 0.12, "0 to 1.5 eV": 0.1}, "shares_at_the_fermi_level_percent": {"O 2p": 67, "Ni 3d": 21, "Fe 3d": 6, "La 5d": 1, "La 4f": 1, "the rest": 4}, "states_at_the_fermi_level_per_eV_per_atom_of_its_element": {"La 5d": 0.006, "La 4f": 0.005, "Ni 3d": 0.18, "Fe 3d": 0.15, "O 2p": 0.14}}, "ground_state": {"method": "r²SCAN+U", "program": "our DFT code", "energy_above_hull_meV_per_atom": 2, "magnetic_order": "ferromagnetic"}, "notes_on_the_results": {"notes": ["Within 1.5 eV of the Fermi level the density of states, per eV and atom and averaged over about 0.1 eV, is highest (1.42) at −1.40 eV. It stays above half of that from −2.88 to −1.18 eV, which reaches beyond those 1.5 eV. Unaveraged, it is under 0.002, as in a gap or a very light band, from about +1.42 to +1.62 eV.", "The remaining notes are on the crystal's structure and ground state.", "The electrons with a U may settle in several states, and this is the lowest that a search found in this cell.", "The crystal comes out as a metal with its U, which suits insulators: a U favours moments, and an order of charges or orbitals that would open a gap can be missed."]}, "run_times": {"this_property": ["Our DFT code, r²SCAN+U single point with density of states (20 atoms, 256 k-points, 1,680-point k-mesh for the density of states, spin-polarised): 6.1 min on 16 vCPUs (AMD EPYC)."]}}